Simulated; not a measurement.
{"film": "amorphous In–Ga–Zn oxide (In:Ga:Zn = 5:1:6)", "defect": "one added H", "method": "Plane-wave PAW DFT in VASP 6.6.1, with the potentials In_d, Ga_d_GW, Zn, O and H, at 450 eV, in a periodic amorphous cell of about 72 metal atoms, made self-consistent at the one k-point (¼, ¼, ¼). Each run begins with a rough one in PBEsol, which in a charged cell gives a BRMIX warning, as it starts from neutral atoms. Every run is a single point at a structure that r²SCAN relaxed in our DFT code, in a cell that a learned potential had quenched. A defect's structure is a minimum from a search about one site. It needn't be the lowest there, nor its charge the stable one. The cell has one defect for about 100 O, and a uniform background cancels any charge. Its O are matched to the perfect film's by the least movement, which also names any vacant site, and a distance from the defect is from the nearest of that site and its H. r²SCAN and LAK are meta-GGAs, and HSE06 is a screened hybrid. A shift is a core electron's binding energy, as XPS sees it, less its element's mean in the perfect cell. An initial-state shift has no hole, and is that of the depth of r²SCAN's 1s level, for the metals too. A shift with the hole comes from the cost in total energy of taking an electron from one atom's O 1s, In 3d, Ga 2p or Zn 2p shell and out of the cell, while the valence electrons relax, without spin, and the atoms and the other core electrons are held. That cost less the 1s level's depth is set against its mean over eight O, or two atoms of that metal, drawn at random from the perfect cell, and the difference is added to the initial-state shift. A defect's cell is aligned with the perfect one on the levels of the half of the atoms that lie furthest from the defect. The atoms described are any hydroxyl's O, the nearest metal to any H on metal and, where electrons are trapped, the nearby metal or pair of metals whose spheres gain most s electrons in r²SCAN. Beside an H, those must also match the metals that hold the electrons in our DFT code. If that leaves no O or no metal, the most changed one is added, which is that within 4 Å whose 1s level the defect moves most, up or down. In, Ga and Zn count as bonded to O within 2.65, 2.35 and 2.5 Å, and to H within 2.45, 2.2 and 2.25, and H to O within 1.3.", "film's_making": "The film is modelled by 7 cubic, periodic and stoichiometric cells of 162 atoms, with no surface and no hydrogen of their own. A learned potential cooled each from a melt, at 10 K/ps from 1,900 to 700 K, at no pressure. 1 more of this film's cells was dropped for beginning to crystallise. r²SCAN relaxed the cells to zero pressure, though a cube keeps a shear stress of about 1 GPa, and aged them: it put a vacancy (neutral, and +2) or a proton at each O, or a hydride beside each metal atom, relaxed, undid that and relaxed again, and kept any form that was over 0.04 eV lower with no O–O or metal–metal bond. A wider search can still find lower ones. A sputtered or ALD film isn't made so, and its structure may differ.", "known_errors": "An initial-state shift can have the wrong sign beside a defect: in our first 450 or so defects, r²SCAN's hole added 0.4 to 1.0 eV at a hydroxyl, and took 0.3 to 1.0 eV from a metal with trapped electrons, 0.2 ± 0.1 from a hydride's metal and 0.1 ± 0.2 from an O beside a vacancy. Beside a charged defect that was alone, with no free carriers, the shifts would be roughly 0.2 eV higher for each positive charge and lower for each negative one, which can be 100% of them, and that isn't added. The few drawn atoms leave the zero of the shifts with a hole unsure by about 0.04 eV, or 8% of a shift of 0.5 eV. In five defects' cells, a cutoff of 600 eV or four k-points moved r²SCAN's shifts by at most 0.01 eV, or 2% of their mean size. Between gases, such shifts were within about 5% of those of PySCF with all electrons, though each metal had only two or three gases. No larger cell was tried, and no second code has repeated a film.", "lab_check": "Against hydroxyls' measured O 1s shifts in eight crystalline hydroxides and oxyhydroxides, r²SCAN's were 14% (0.16 eV) off on average, mostly too small, which passes our bar of 25%. LAK's and HSE06's were 12% off. In amorphous InGaZnO₄, ZnGa₂O₄ and ZnAl₂O₄, seven separations of O 1s from a metal's line, less the same in that metal's own oxide, were 92% (0.23 eV) off in r²SCAN, which misses that bar, though the sources themselves scatter by 0.1 to 0.3 eV. The shifts of metal–metal bonds in GaSe and InSe had the right sign and were 33% too small, but are too few for a test. No shift at a vacancy or a hydride was checked.", "series": "XPS shifts: added H atoms in amorphous In–Ga–Zn oxide (In:Ga:Zn = 5:1:6)", "cell": {"name": "cell 4, site 115", "atoms_with_no_defect": "In30 Ga6 Zn36 O90", "side_Å": 12.75, "film's_density_g/cm³": 6.14}, "charge": "+1", "hydrogen_is": "a hydroxyl", "atoms_within_4_Å_of_the_defect_or_described_below,_by_their_numbers_in_this_cell,_xyz_in_Å": "H 162: 0.00 0.00 0.00; O 152: -0.05 0.95 -0.19; O 72: 1.93 -0.84 0.38; O 107: -1.21 -1.18 1.39; O 80: -0.37 -1.30 -1.83; Zn 66: -1.16 0.82 1.78; In 0: 2.07 1.22 -0.33; In 6: -1.06 0.75 -2.14; Zn 44: 1.46 -1.84 -1.17; In 21: 0.73 -2.18 1.93; In 5: -1.39 -2.76 -0.59; O 133: 0.55 -3.26 0.14; O 142: 0.10 1.71 2.95; O 125: -3.04 0.65 -1.44; O 115: 2.49 1.70 1.64; O 155: -2.38 2.25 1.14; O 75: -1.20 2.88 -2.00; O 123: 0.74 1.33 -3.41; O 136: 3.39 0.45 -1.73; O 91: 2.07 -0.98 3.15; Zn 55: 3.48 -0.94 1.58; Ga 35: -2.92 -1.51 2.17; Zn 67: 1.77 0.87 3.44", "atoms": [{"line": "O 1s of atom 152", "is": "a hydroxyl's O", "neighbours_(and_how_many_O_each_metal_has)": "In at 2.15 Å (5 O), In at 2.20 Å (6 O), Zn at 2.27 Å (5 O); H at 0.973 Å", "from_the_defect_Å": 0.97, "in_the_perfect_film": "Zn at 1.95 Å (4 O), In at 2.04 Å (5 O), In at 2.09 Å (6 O)", "moved_from_there_Å": 0.31, "initial-state_shift_in_r²SCAN_eV": 0.93, "of_which_the_change_from_the_perfect_film_eV": 1.61, "shift_with_the_hole_eV": {"r²SCAN": 1.71, "LAK": 1.87, "HSE06": 1.73}}, {"line": "In 3d of atom 0", "is": "the most changed metal within 4 Å", "neighbours": "O at 2.06, 2.06, 2.14, 2.15 and 2.18 Å; nearest metal Zn at 3.18 Å", "from_the_defect_Å": 2.43, "in_the_perfect_film": "O at 2.04, 2.09, 2.09, 2.18 and 2.20 Å; nearest metal Zn at 3.16 Å", "moved_from_there_Å": 0.11, "initial-state_shift_in_r²SCAN_eV": 0.08, "of_which_the_change_from_the_perfect_film_eV": 0.43, "shift_with_the_hole_eV": {"r²SCAN": 0.12, "LAK": 0.11, "HSE06": 0.15}}], "other_atoms_within_4_Å": {"columns": "the atom (and its neighbours), its distance from the defect in Å, its initial-state shift in r²SCAN, and the change in that from the perfect film, in eV", "rows": ["O 72 (In2Zn2) 2.14 -0.20 0.14", "O 107 (In2GaZn) 2.19 0.31 0.07", "O 80 (In2Zn2) 2.27 0.36 0.13", "Zn 66 (5 O, was 4 O) 2.28 0.04 0.36", "In 6 (6 O) 2.50 -0.05 0.35", "Zn 44 (4 O) 2.63 0.23 0.11", "In 21 (6 O) 3.01 0.00 0.05", "In 5 (6 O) 3.15 -0.19 0.12", "O 133 (In3Zn) 3.31 -0.30 0.09", "O 142 (Zn4) 3.41 -0.04 0.12", "O 125 (InGaZn) 3.42 -0.04 0.10", "O 115 (InGaZn2) 3.43 0.21 0.15", "O 155 (In2Zn2) 3.47 -0.03 0.12", "O 75 (In2Zn2) 3.71 0.26 0.25", "O 123 (In2Zn2) 3.73 0.19 0.14", "O 136 (In2Zn) 3.83 -0.02 0.07", "O 91 (InZn3) 3.89 0.05 0.07", "Zn 55 (4 O) 3.93 0.19 0.06", "Ga 35 (4 O) 3.94 -0.05 0.11", "Zn 67 (4 O) 3.97 -0.10 0.04"]}, "initial-state_shifts_in_r²SCAN_of_the_cell's_89_O_other_than_a_hydroxyl's": {"mean_change_from_the_perfect_film_of_the_12_within_4_Å_eV": 0.12, "greatest_eV": {"here": 1.02, "at_the_same_sites_in_the_perfect_film": 1.01}, "number_over_+0.8_eV": {"here": 1, "at_the_same_sites_in_the_perfect_film": 1}}, "rough_addition_to_the_shifts_beside_the_defect_if_it_were_alone,_with_no_background_or_free_carriers,_as_a_point_charge_in_the_film's_calculated_static_permittivity_eV": 0.19, "mean_seconds_for_one_hole_on_16_vCPUs,_with_the_last_two_starting_from_r²SCAN's_orbitals": {"the start in PBEsol": 290, "r²SCAN": 453, "LAK": 475, "HSE06": 2638}, "run_times": ["r²SCAN ground state, with core levels and field gradients, in VASP, 2 runs (162 to 163 atoms): 485 to 558 s each on 16 vCPUs (AMD EPYC, Intel Xeon).", "single points with a core hole in r²SCAN, then LAK, then HSE06, in VASP, 2 runs (163 atoms): 3,368 to 4,346 s each on 16 vCPUs (AMD EPYC, Intel Xeon).", "LAK ground state, with core levels and field gradients, in VASP (163 atoms): 978 s on 16 vCPUs (AMD EPYC).", "HSE06 ground state, with core levels and field gradients, in VASP (163 atoms): 2,964 s on 16 vCPUs (Intel Xeon)."]}